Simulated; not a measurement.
{"series": "Wet etching by H₃PO₄, with 3 further water molecules: Si–N(SiH₃)₂, with NH₂ or OH on the centre", "what_changes": "the number of OH groups on the centre", "about": "These values are gathered from the members' own records, and the series may have further members that aren't given here. A pair of members is compared in the methods that have both. The methods disagree on it if two put it in opposite orders, each by more than any stated margin, and it's otherwise too close to tell if one is within that margin. Signs are counted likewise. A percentage is null where the mean size is within the margin. Agreement between methods doesn't show that they're right.", "quantities": [{"quantity": "the free-energy barrier at 25 °C, in kJ/mol, as the largest rise from the separate reactants, their complex or an intermediate", "methods_and_checks": ["Each cluster is a free molecule, whose name gives the bond that breaks after a dash, or as atoms 1 and 2 of its SMILES, and one step's rate isn't a film's etch rate. The functionals' values are def2-TZVPD single points by PySCF 2.15.1, in SMD water unless another continuum is named, on B3LYP-D4's structures, which a learned potential proposed, and with B3LYP-D4's vibrations. Any CCSD(T) is Psi4 1.11's DLPNO, with MP2's correction to the basis limit and ωB97M-V's solvation. The separate reactants are the cluster alone, and the etchant with its waters, each at 1 mol/L but for water, which is pure. Every method's barrier is along the path whose top is the lowest found by ωB97M-V, though it may start from a minimum beside that path, and every method's highest free energy is on that same path, which needn't be the lowest by the other methods. These calculations missed their check against measurements. ωB97M-V's barriers are 13 kJ/mol (17%) off on average for molecules in water, and order 49 of 53 clearly different pairs rightly, but its differences are about as far off as the measured ones are large. Against films' etch rates it's 27 kJ/mol (30%) off for Si, Ge and their compounds, and 44 (54%) too low for metals' oxides. It orders only 24 of 35 clear pairs of films rightly, and wrongly makes nitride faster than silica in dilute HF, and Ge slower than Si in H₂O₂."]}, {"quantity": "the path's highest free energy above the separate reactants at 25 °C, in kJ/mol", "methods_and_checks": ["Each cluster is a free molecule, whose name gives the bond that breaks after a dash, or as atoms 1 and 2 of its SMILES, and one step's rate isn't a film's etch rate. The functionals' values are def2-TZVPD single points by PySCF 2.15.1, in SMD water unless another continuum is named, on B3LYP-D4's structures, which a learned potential proposed, and with B3LYP-D4's vibrations. Any CCSD(T) is Psi4 1.11's DLPNO, with MP2's correction to the basis limit and ωB97M-V's solvation. The separate reactants are the cluster alone, and the etchant with its waters, each at 1 mol/L but for water, which is pure. Every method's barrier is along the path whose top is the lowest found by ωB97M-V, though it may start from a minimum beside that path, and every method's highest free energy is on that same path, which needn't be the lowest by the other methods. These calculations missed their check against measurements. ωB97M-V's barriers are 13 kJ/mol (17%) off on average for molecules in water, and order 49 of 53 clearly different pairs rightly, but its differences are about as far off as the measured ones are large. Against films' etch rates it's 27 kJ/mol (30%) off for Si, Ge and their compounds, and 44 (54%) too low for metals' oxides. It orders only 24 of 35 clear pairs of films rightly, and wrongly makes nitride faster than silica in dilute HF, and Ge slower than Si in H₂O₂."], "members": [{"member": "Si(NH₂)₃–N(SiH₃)₂", "ωB97M-V": 8.5, "PBE0-D3(BJ)": 6.0, "r²SCAN-D4": 5.2, "LC-ωPBE-D3(BJ)": 4.5, "ωB97M-V in C-PCM": 20.5}, {"member": "Si(NH₂)₂(OH)–N(SiH₃)₂", "ωB97M-V": 9.9, "PBE0-D3(BJ)": -1.4, "r²SCAN-D4": -3.3, "LC-ωPBE-D3(BJ)": -1.2, "ωB97M-V in C-PCM": 15.2}, {"member": "Si(NH₂)(OH)₂–N(SiH₃)₂", "ωB97M-V": 26.4, "PBE0-D3(BJ)": 16.2, "r²SCAN-D4": 8.7, "LC-ωPBE-D3(BJ)": 18.5, "ωB97M-V in C-PCM": 26.5}, {"member": "Si(OH)₃–N(SiH₃)₂", "ωB97M-V": 72.1, "PBE0-D3(BJ)": 73.6, "r²SCAN-D4": 68.4, "LC-ωPBE-D3(BJ)": 75.2, "ωB97M-V in C-PCM": 70.2}], "agreement": {"margin": 4.0, "all methods": {"on_each_member's_sign": {"agree": 3, "disagree": 0, "too_close_to_tell": 1}, "on_each_pair's_order": {"agree": 4, "disagree": 0, "too_close_to_tell": 2}}, "PBE0-D3(BJ) against ωB97M-V": {"on_each_member's_sign": {"agree": 3, "disagree": 0, "too_close_to_tell": 1}, "on_each_pair's_order": {"agree": 5, "disagree": 0, "too_close_to_tell": 1}, "mean_difference": -5.62, "mean_absolute_difference_as_percent_of_the_mean_size": 21.8, "mean_absolute_difference_in_changes_between_members_as_percent_of_their_mean_size": 22.2}, "r²SCAN-D4 against ωB97M-V": {"on_each_member's_sign": {"agree": 3, "disagree": 0, "too_close_to_tell": 1}, "on_each_pair's_order": {"agree": 4, "disagree": 0, "too_close_to_tell": 2}, "mean_difference": -9.47, "mean_absolute_difference_as_percent_of_the_mean_size": 32.4, "mean_absolute_difference_in_changes_between_members_as_percent_of_their_mean_size": 25.4}, "LC-ωPBE-D3(BJ) against ωB97M-V": {"on_each_member's_sign": {"agree": 3, "disagree": 0, "too_close_to_tell": 1}, "on_each_pair's_order": {"agree": 5, "disagree": 0, "too_close_to_tell": 1}, "mean_difference": -4.97, "mean_absolute_difference_as_percent_of_the_mean_size": 22.3, "mean_absolute_difference_in_changes_between_members_as_percent_of_their_mean_size": 22.4}, "ωB97M-V in C-PCM against ωB97M-V": {"on_each_member's_sign": {"agree": 4, "disagree": 0}, "on_each_pair's_order": {"agree": 5, "disagree": 0, "too_close_to_tell": 1}, "mean_difference": 3.88, "mean_absolute_difference_as_percent_of_the_mean_size": 16.5, "mean_absolute_difference_in_changes_between_members_as_percent_of_their_mean_size": 22.6}}}, {"quantity": "the free energy of the whole reaction with the neutral reagent, between separate molecules with no explicit water at 25 °C, in kJ/mol", "methods_and_checks": ["Each cluster is a free molecule, whose name gives the bond that breaks after a dash, or as atoms 1 and 2 of its SMILES, and one step's rate isn't a film's etch rate. The functionals' values are def2-TZVPD single points by PySCF 2.15.1, in SMD water unless another continuum is named, on B3LYP-D4's structures, which a learned potential proposed, and with B3LYP-D4's vibrations. Any CCSD(T) is Psi4 1.11's DLPNO, with MP2's correction to the basis limit and ωB97M-V's solvation. The separate reactants are the cluster alone, and the etchant with its waters, each at 1 mol/L but for water, which is pure.", "Against eight measured equilibria, ωB97M-V's net reactions are 28 kJ/mol (109%) too favourable for the four in which HF replaces a borate's OH, and 6 (47%) off on average for the rest."], "members": [{"member": "Si(NH₂)₃–N(SiH₃)₂", "note": "The form of N[Si](N)(N)OP(=O)(O)O that is used has NH₃(Si) and O(P) in place of the named form's NH₂(Si) and OH(P), since none was found that is clearly lower by ωB97M-V.", "ωB97M-V": -74.5, "PBE0-D3(BJ)": -75.7, "r²SCAN-D4": -80.7, "LC-ωPBE-D3(BJ)": -76.0, "CCSD(T)": -74.6, "ωB97M-V in C-PCM": -64.7}, {"member": "Si(NH₂)₂(OH)–N(SiH₃)₂", "note": "The form of N[Si](N)(O)OP(=O)(O)O that is used has NH₃(Si) and O(P) in place of the named form's NH₂(Si) and OH(P), since none was found that is clearly lower by ωB97M-V.", "ωB97M-V": -62.6, "PBE0-D3(BJ)": -64.5, "r²SCAN-D4": -69.5, "LC-ωPBE-D3(BJ)": -63.4, "CCSD(T)": -63.5, "ωB97M-V in C-PCM": -54.7}, {"member": "Si(NH₂)(OH)₂–N(SiH₃)₂", "note": "The form of N[Si](O)(O)OP(=O)(O)O that is used has NH₃(Si) and O(P) in place of the named form's NH₂(Si) and OH(P), since none was found that is clearly lower by ωB97M-V.", "ωB97M-V": -44.8, "PBE0-D3(BJ)": -47.3, "r²SCAN-D4": -52.6, "LC-ωPBE-D3(BJ)": -45.0, "CCSD(T)": -46.3, "ωB97M-V in C-PCM": -38.2}, {"member": "Si(OH)₃–N(SiH₃)₂", "ωB97M-V": -32.2, "PBE0-D3(BJ)": -30.3, "r²SCAN-D4": -34.7, "LC-ωPBE-D3(BJ)": -28.7, "CCSD(T)": -33.6, "ωB97M-V in C-PCM": -36.5}], "agreement": {"margin": 4.0, "all methods": {"on_each_member's_sign": {"agree": 4, "disagree": 0}, "on_each_pair's_order": {"agree": 5, "disagree": 0, "too_close_to_tell": 1}}, "PBE0-D3(BJ) against ωB97M-V": {"on_each_member's_sign": {"agree": 4, "disagree": 0}, "on_each_pair's_order": {"agree": 6, "disagree": 0}, "mean_difference": -0.925, "mean_absolute_difference_as_percent_of_the_mean_size": 3.5, "mean_absolute_difference_in_changes_between_members_as_percent_of_their_mean_size": 9.6}, "r²SCAN-D4 against ωB97M-V": {"on_each_member's_sign": {"agree": 4, "disagree": 0}, "on_each_pair's_order": {"agree": 6, "disagree": 0}, "mean_difference": -5.85, "mean_absolute_difference_as_percent_of_the_mean_size": 10.9, "mean_absolute_difference_in_changes_between_members_as_percent_of_their_mean_size": 11.5}, "LC-ωPBE-D3(BJ) against ωB97M-V": {"on_each_member's_sign": {"agree": 4, "disagree": 0}, "on_each_pair's_order": {"agree": 6, "disagree": 0}, "mean_difference": 0.25, "mean_absolute_difference_as_percent_of_the_mean_size": 2.8, "mean_absolute_difference_in_changes_between_members_as_percent_of_their_mean_size": 10.8}, "CCSD(T) against ωB97M-V": {"on_each_member's_sign": {"agree": 4, "disagree": 0}, "on_each_pair's_order": {"agree": 6, "disagree": 0}, "mean_difference": -0.975, "mean_absolute_difference_as_percent_of_the_mean_size": 1.8, "mean_absolute_difference_in_changes_between_members_as_percent_of_their_mean_size": 3.2}, "ωB97M-V in C-PCM against ωB97M-V": {"on_each_member's_sign": {"agree": 4, "disagree": 0}, "on_each_pair's_order": {"agree": 5, "disagree": 0, "too_close_to_tell": 1}, "mean_difference": 5.0, "mean_absolute_difference_as_percent_of_the_mean_size": 13.4, "mean_absolute_difference_in_changes_between_members_as_percent_of_their_mean_size": 30.1}}}]}